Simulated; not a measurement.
{"formula": "Rb3EuV2O8", "space_group": "P-3m1", "property": "magnetic ground state among collinear orders", "method": {"name": "r²SCAN", "program": "dft", "known_error": "On compounds whose moments are Eu's in our tests, it told rightly whether a magnet has a net moment or is an antiferromagnet in 40 of 65, gave a net moment to 25 of the 51 antiferromagnets, and gave moments to all 6 that have no magnetic order. Its competing phases and elements may have used any of our builds. Put on one zero, their energies agreed within 0.13 meV per atom in nine of ten, but about one magnetic run in fifty ended in another state."}, "notes": ["The moments are spins alone, and a site's is that within a sphere whose radius is about 0.4 of its atom's shortest bond.", "r²SCAN puts Eu's filled 4f levels too high, which narrows the gap of a compound of divalent Eu or closes it, and its volume can be 5% too small. It also binds trivalent Eu too weakly, by about 0.6 eV for each Eu atom beyond its usual error, in our test against measurement.", "Beside the open 4f shell of trivalent Ce, Eu or Yb, the gap in r²SCAN usually opens at the 4f levels, and was 4 to 8 times too narrow in our tests on five oxides."], "caution": "Some of these results are doubtful; see the notes after them.", "structure": {"cell": {"a": 6.066, "c": 7.85}, "sites": [["Rb", "1a", 0, 0, 0], ["Rb", "2d", "1/3", "2/3", 0.3043], ["Eu", "1b", 0, 0, 0.5], ["V", "2d", "1/3", "2/3", 0.7479], ["O", "2d", "1/3", "2/3", 0.9579], ["O", "6i", 0.1779, 0.8221, 0.6726]], "relaxed_in": "r²SCAN", "starting_structure": "a calculated one, made by putting other elements into a structure from the Materials Project or the Crystallography Open Database and relaxing it with the learned potential PET-OMat"}, "values": {"magnetic_order": "ferromagnetic", "kind_of_order_is_decided_in_this_method": false, "net_moment_μB_per_formula_unit": 6.0, "magnetisation_T": 0.28, "site_moments_μB": {"Eu": 5.94}, "list_of_orders": [{"order": "spins opposed in none of the Eu–Eu pairs at 6.07 Å and all at 7.85 Å", "energy_meV_per_magnetic_atom": 0.0}, {"order": "parallel spins", "energy_meV_per_magnetic_atom": 0}, {"order": "spins opposed in 2/3 of the Eu–Eu pairs at 6.07 Å and all at 7.85 Å", "energy_meV_per_magnetic_atom": 1.0}, {"order": "spins opposed in 2/3 of the Eu–Eu pairs at 6.07 Å and none at 7.85 Å", "energy_meV_per_magnetic_atom": 1.0}]}, "ground_state": {"method": "r²SCAN", "program": "dft", "energy_above_hull_meV_per_atom": 0}, "notes_on_the_results": {"notes": ["By their coarse meshes of k-points, the list's energies can be several meV off.", "Its Eu has a moment of about 6 μB, which marks it as trivalent, or nearly so. The real trivalent ion has no moment in its ground state, since its orbital moment, which is left out here, cancels its spin. r²SCAN also puts its one empty majority-spin 4f level at or just above the Fermi level, which closes any real gap or makes it far too narrow.", "The magnetic order is undecided, since the lowest states are too close to rank with confidence. One of them has opposed spins and no net moment, and the values are for another.", "This is the lowest state found from four collinear starts. The list's distances and energies, per Eu, are from rougher runs with fewer k-points, on the structure relaxed from parallel spins. With the full k-points, and relaxed only where that promised a gain, the best other state lies within 0.1 meV per Eu of it. In the rougher runs, an opposed order at +1.0 meV per Eu has a gap in r²SCAN that is 0.09 eV wider than parallel spins'."]}}